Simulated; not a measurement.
{"formula": "CaGaSn", "space_group": "P6_3/mmc", "property": "orbital make-up of the electronic states", "method": {"name": "r²SCAN, with Löwdin's projections of the states", "program": "our DFT code", "known_error": "In our tests on 61 crystals, our DFT code and VASP agreed within 0.05 eV on a centre and 1 point on a share nine times in ten, but another choice of orbitals often changes a share by 10 to 60% of itself, and typically moves a centre by 0.1 eV, or by 0.3 for an early metal's d and 0.7 for a metal's p."}, "notes": ["Our DFT code projects the states on free atoms' orbitals, made orthogonal by Löwdin's method, and our own script averages over energy, so counts and shares are approximate.", "A shell's centre is the mean energy of the middle 80% of its filled states, over all its element's atoms, and its marks are the means around their 10% and 90% points. Its count includes its share of the bonds, so a formally empty shell has one too.", "Energies are from the Fermi level, and states are counted down to −17 eV. A shell may have gaps between its marks, so its centre is a mean and needn't be a level. Weight in a distant band can pull a mark far out, and the centre too.", "Densities of states are of both spins, and are converged to about 5%, except beside narrow peaks and in dips. Those at the Fermi level are averaged over about 0.1 eV, so beside a steep edge they take in its tail.", "The rest of the states lies in shells that aren't named, such as most elements' outer s, or in no orbital, as between the atoms. Most metals' empty p shells aren't projected on, so their neighbours' counts and shares take in part of that weight.", "The empty d shell of Ca is projected on for the shares, and not for the counts.", "The d shell of Ca is wide enough to take in part of the neighbours' states, so its weight at the Fermi level can be too high.", "These states are calculated without spin–orbit coupling, which would split Sn 5p."], "structure": {"cell": {"a": 4.468, "c": 17.753}, "sites": [["Ca", "2a", 0, 0, 0], ["Ca", "2b", 0, 0, 0.25], ["Ga", "4f", "1/3", "2/3", 0.1665], ["Sn", "4f", "1/3", "2/3", 0.6146]], "relaxed_in": "r²SCAN", "starting_structure": "a calculated one from the Materials Project"}, "values": {"filled_shells": {"Ga 4s": {"electrons_per_atom": 1.2, "centre_eV": -7.15, "lower_mark_eV": -9.8, "upper_mark_eV": -3.5}, "Ga 4p": {"electrons_per_atom": 2.4, "centre_eV": -3.58, "lower_mark_eV": -8.3, "upper_mark_eV": -1.5}, "Sn 5s": {"electrons_per_atom": 1.4, "centre_eV": -7.93, "lower_mark_eV": -9.9, "upper_mark_eV": -3.9}, "Sn 5p": {"electrons_per_atom": 3.3, "centre_eV": -2.83, "lower_mark_eV": -6.5, "upper_mark_eV": -1.3}}, "states_at_the_fermi_level_per_eV_per_atom": 0.099, "mean_states_per_eV_per_atom_in_ranges_from_the_fermi_level": {"−1.5 to 0 eV": 0.17, "−0.3 to 0 eV": 0.065, "0 to 0.3 eV": 0.2, "0 to 1.5 eV": 0.49}, "shares_at_the_fermi_level_percent": {"Ca 3d": 30, "Sn 5p": 24, "Ga 4s": 15, "Ga 4p": 14, "Sn 5s": 4, "the rest": 12}, "states_at_the_fermi_level_per_eV_per_atom_of_its_element": {"Ca 3d": 0.089, "Ga 4s": 0.045, "Ga 4p": 0.043, "Sn 5s": 0.012, "Sn 5p": 0.072}}, "ground_state": {"method": "r²SCAN", "program": "our DFT code", "energy_above_hull_meV_per_atom": 0, "magnetic_order": "none"}, "notes_on_the_results": {"notes": ["Within 1.5 eV of the Fermi level the density of states, per eV and atom and averaged over about 0.1 eV, is highest (0.72) at +1.20 eV. Within 1.5 eV of the Fermi level it is lowest (0.058) at −0.25 eV."]}, "run_times": {"this_property": ["Our DFT code, r²SCAN single point with density of states, 2 runs (12 atoms, 243 k-points, 1,156-point k-mesh for the density of states): 15 to 20 s each on 16 vCPUs (AMD EPYC).", "Of these, the runs added for the analysis of the shells (methods run: r²SCAN) used 5.3 vCPU-minutes.", "Of these, the runs added for the analysis of the Fermi level (methods run: r²SCAN) used 4.0 vCPU-minutes.", "A calculation may also rest on runs that weren't added for it."]}}